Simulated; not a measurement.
{"formula": "Ba3Ag2Zn2Sb4", "space_group": "P-3m1", "property": "Mössbauer parameters", "of": {"nucleus": "121Sb"}, "method": {"name": "r²SCAN+rVV10", "program": "dft", "known_error": "In our tests its isomer shifts missed 16 measured ones by 0.5 mm/s on average, and its quadrupole couplings missed 83 measured ones of various elements, three of them Sb's, by 10% in the median."}, "notes": ["The parameters are for atoms at rest. Velocities are for the γ ray of 37.13 keV. The coupling is eQVzz, for the ground level's tabulated quadrupole moment Q of −543 mb (Stone, IAEA, INDC(NDS)-0833, 2021). A site's number counts its element's sites in the structure's order.", "The isomer shift is against InSb, from the density at the nucleus by a straight line that is fitted to the measured shifts of 16 sites. In our tests that line put InSb itself at +0.47 mm/s, and not at zero. How well it ranks similar crystals hasn't been tested.", "Spin–orbit coupling is left out, which can move the gradients at and beside Sb. In our tests it moved some heavy elements' by next to nothing, and Bi's in Bi₂Se₃ by over half."], "values": {"sites": {"Sb1": {"isomer_shift_mm_per_s": 0.83, "quadrupole_coupling_mm_per_s": 5.3, "Vzz_1e21_V_per_m2": -12.1, "asymmetry": 0, "Vzz_axis": "along c (towards a neighbouring Zn)"}, "Sb2": {"isomer_shift_mm_per_s": 1.49, "quadrupole_coupling_mm_per_s": 5.74, "Vzz_1e21_V_per_m2": -13.1, "asymmetry": 0, "Vzz_axis": "along c"}}, "mean_isomer_shift_mm_per_s": 1.16}, "structure": {"cell": {"a": 4.74, "c": 17.107}, "sites": [["Ba", "1a", 0, 0, 0], ["Ba", "2c", 0, 0, 0.275], ["Ag", "2d", "1/3", "2/3", 0.1389], ["Zn", "2d", "1/3", "2/3", 0.5624], ["Sb", "2d", "1/3", "2/3", 0.4015], ["Sb", "2d", "1/3", "2/3", 0.8635]], "relaxed_in": "r²SCAN+rVV10", "starting_structure": "a calculated one, made by putting other elements into a structure from the Materials Project or the Crystallography Open Database and relaxing it with the learned potential PET-OMat"}, "ground_state": {"method": "r²SCAN+rVV10", "program": "dft", "energy_above_hull_meV_per_atom": 38, "magnetic_order": "none"}, "notes_on_the_results": {"notes": ["By Löwdin's projections, Sb1's valence shell holds 1.69 s and 4.31 p electrons, of which the p orbital along the axis of Vzz holds 1.50 electrons, and the two across it 1.40 each on average; Sb2's valence shell holds 1.55 s and 4.07 p electrons, of which the p orbital along the axis of Vzz holds 1.44 electrons, and the two across it 1.31 each on average. These counts move charge from anions to cations, so they compare only between sites with like neighbours, and to about 0.03 electron. In our tests an imbalance of under 0.2 electron followed the gradient poorly. In a few test crystals an s electron was worth about −19 mm/s of shift, and a p electron +1."]}, "run_times": {"this_property": ["r²SCAN+rVV10 single point with electric field gradients, 2 runs (11 atoms): 12 s (324 k-points) and 18 s (784 k-points) on 16 vCPUs (AMD EPYC).", "r²SCAN+rVV10 single point (11 atoms, 324 k-points): 14 s on 16 vCPUs (AMD EPYC).", "Together these used 12 vCPU-minutes."]}}